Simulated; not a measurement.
{"material": "Fd-3m TiW(100) [bcc (100)] on I4/mmm MoSi₂(001)", "family": "joints between two conductors", "design": {"substrate": "MoSi2", "film": "TiW", "fit": 1}, "method": "One abrupt interface between two stoichiometric slabs in vacuum, at 0 K, with the film strained to the substrate. Indices are on the axes of each space group's standard setting. Each crystal was relaxed beforehand in r²SCAN+rVV10 in VASP. The learned potential PET-MAD ranked its faces and endings, and with D3 chose the arrangement, and but for magnetic metals and some other magnets set the film's thinning and inner displacements and each slab's far face, which DFT holds as they are. r²SCAN+rVV10 in our DFT code (PAW, 480 eV, dipole correction) relaxed up to 6 Å on each side of the interface, and the same atoms of each slab alone, for up to three pairs of endings. The values are those of the pair with the highest work of separation less the cost of its two cuts, which is the potential's less what the bare slabs gain in DFT.", "check_against_measurements": {"summary": "The works were compared with published values for 30 pairs. The 6 pairs of solid elements, whose values rest on estimated surface energies, were 0.27 J/m² off (root mean square), but the 24 of a metal on a carbide, nitride or boride, mostly measured as liquid drops and then raised by 28% (the median by which the solid metals' calculated surface energies exceed their liquids' measured surface tensions), were 1.3 J/m² too high on average, and their differences hardly beat predicting none (1.15 against 1.26 J/m²). The work functions of 41 faces, nearly all of elements, were 0.31 eV off, and 0.11 eV too low on average. Works between other compounds, and the distance, are unchecked. About a fifth of the library was added after this comparison: most of its magnets, ordered alloys and semimetals, every crystal of over 24 atoms, and those with Pr, Nd or a noble gas.", "properties": {"work of separation": {"bar": "missed, with an error in a change of 1.18 J/m², against a bar of 0.45 and 1.44 for predicting no change", "least_change_taken_as_resolved": "1.45 J/m²"}, "contact potential": {"bar": "missed, with an error in a change of 0.41 eV, against a bar of 0.30 and 0.82 for predicting no change", "least_change_taken_as_resolved": "0.45 eV"}}}, "warnings": ["TiW is a small ordered cell, which stands for a crystal whose mixed atoms are usually disordered.", "Nothing tests whether the two crystals would react, or whether this interface could be grown. Other faces, endings or oxygen contents can give very different values."], "substrate": {"formula": "MoSi2", "space_group": "I4/mmm", "lattice_lengths_A": [3.198, 3.198, 7.817], "face": "(001)", "cells_in_the_ending": 1, "outer_planes_before_relaxing": "Si, Mo at 1.3 Å, Si at 2.6 Å", "bare_work_function_eV": 4.61}, "film": {"formula": "TiW", "space_group": "Fd-3m", "lattice_lengths_A": [6.341, 6.341, 6.341], "face": "(100)", "cells_in_the_ending": 1, "outer_planes_before_relaxing": "TiW, TiW at 1.6 Å", "note": "The lattice lengths are the unstrained crystal's, and the bare levels the strained film's.", "bare_work_function_eV": 3.79}, "fit": "1 cell of TiW(100) on 2 of MoSi₂(001), with [01-1] along [110], in 20.5 Å² and 34 atoms; the film is strained by +0.9% and +0.9% in the plane and −1.1% along its normal", "values": {"work_of_separation_J_per_m2": 5.17, "shortest_distance_across_A": 2.64, "contact_potential_eV": -0.82}, "standard_errors": {}, "definitions": {"work_of_separation_J_per_m2": "The energy to part the interface into two relaxed slabs, with the film still strained.", "shortest_distance_across_A": "The shortest distance between an atom of the substrate and one of the film.", "contact_potential_eV": "The film's work function less the substrate's, on the bare faces that join."}, "search": ["the learned potential PET-MAD, with D3's dispersion, relaxed 32 placings, and has a work of separation of 5.51 J/m² for this one", "MoSi₂ ends, before relaxing and in one cell of its face, in Si, Mo at 1.3 Å, Si at 2.6 Å", "TiW ends, before relaxing and in one cell of its face, in TiW, TiW at 1.6 Å", "TiW's indices are on its ordered cell's axes, and its (100) is the (100) face of its parent bcc"], "other_endings": [], "bonding": "shortest distance across 2.64 Å (Ti–Si, the film's atom first); contacts within 1.17 times their covalent radii and 0.7 Å of both atoms' shortest: Ti–Si 24.4 per nm² at 2.64–2.80 Å, W–Si 24.4 per nm² at 2.66–2.86 Å, Ti–Mo 4.9 per nm² at 2.74 Å, W–Mo 4.9 per nm² at 2.78 Å", "structure": {"cell_A": [[3.198, 3.198, 0.0], [-3.198, 3.198, 0.0], [0.0, 0.0, 35.84]], "symbols": "Si Mo Si Si Mo Si Si Mo Si Si Mo Si Si Mo Si Si Mo Si Ti W Ti W Ti W Ti W Ti W Ti W Ti W Ti W", "substrate_atoms": 18, "positions_from_the_learned_potential_A": [[-1.6, 4.79, 6.64], [-0.0, 6.39, 7.88], [-1.6, 4.8, 9.14], [3.2, 3.2, 10.44], [1.6, 1.6, 11.71], [-0.0, 0.0, 13.01], [1.6, 1.6, 14.32], [3.2, 3.2, 15.58], [-1.6, 4.8, 16.96], [1.6, 4.79, 6.64], [-0.0, 3.2, 7.88], [1.6, 4.8, 9.14], [-0.0, 3.2, 10.44], [-1.6, 1.6, 11.71], [-0.0, 3.2, 13.01], [1.6, 4.8, 14.32], [-0.0, 3.2, 15.54], [-1.6, 1.6, 16.94], [-1.6, 1.6, 29.2], [1.6, 1.61, 28.96], [0.0, 3.2, 27.65], [0.0, 0.0, 27.63], [1.6, 1.61, 26.07], [-1.6, 1.6, 26.03], [0.0, 0.01, 24.47], [0.0, 3.2, 24.47], [-1.6, 1.6, 22.92], [1.6, 1.6, 22.92], [0.0, 3.2, 21.34], [-3.2, 3.2, 21.35], [1.6, 1.6, 19.77], [-1.6, 1.6, 19.77], [3.2, 3.2, 18.3], [0.0, 3.2, 18.36]], "relaxed_positions_A": [[-1.6, 4.79, 6.64], [-0.0, 6.39, 7.88], [-1.6, 4.8, 9.14], [3.2, 3.2, 10.44], [1.6, 1.6, 11.71], [-0.0, -0.0, 13.01], [1.6, 1.6, 14.35], [3.2, 3.2, 15.64], [-1.6, 4.8, 17.02], [1.6, 4.79, 6.64], [-0.0, 3.2, 7.88], [1.6, 4.8, 9.14], [-0.0, 3.2, 10.44], [-1.6, 1.6, 11.71], [-0.0, 3.2, 13.0], [1.6, 4.8, 14.35], [-0.0, 3.2, 15.63], [-1.6, 1.6, 17.0], [-1.6, 1.6, 29.26], [1.6, 1.6, 29.02], [-0.0, 3.2, 27.71], [0.0, 0.0, 27.69], [1.6, 1.6, 26.12], [-1.6, 1.6, 26.09], [-0.0, 0.0, 24.53], [0.0, 3.2, 24.53], [-1.6, 1.6, 22.99], [1.6, 1.6, 23.01], [0.0, 3.2, 21.43], [-3.2, 3.2, 21.42], [1.6, 1.6, 19.82], [-1.6, 1.6, 19.86], [3.2, 3.2, 18.38], [0.0, 3.2, 18.42]], "largest_force_eV_per_A": 0.032}, "run_times": ["structure search with the learned potential PET-MAD and D3 (34 atoms): 72 s on 16 vCPUs (AMD EPYC).", "r²SCAN+rVV10 relaxation of a slab in our DFT code, 3 runs (16 to 34 atoms): 20 to 47 s each on 16 vCPUs (AMD EPYC, Intel Xeon).", "r²SCAN+rVV10 single point of a slab in our DFT code, 3 runs (16 to 34 atoms): 17 to 103 s each on 16 vCPUs (Intel Xeon)."]}